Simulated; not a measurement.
{"formula": "GaCrNbO6", "space_group": "P4_2nm", "property": "surface energy and band edges", "of": {"face": "(1 0 0)", "termination": "3 O, with GaCrNb at 0.91 Å beneath it as cut"}, "method": {"name": "r²SCAN on a slab, with HSE06 for the band edges that are marked so", "program": "dft", "known_error": "Magnets with a gap are untested, and on ten faces of other crystals ionisation energies were on average 0.8 eV too low in r²SCAN and 0.4 eV off in HSE06, and up to 1.7 and 1.1 too low."}, "notes": ["The slab was started in the crystal's magnetic order, and no other was tried at the face.", "The band edges given are the crystal's own.", "The surface stress is rough: in our test on one face of a metal, it went from 0.8 to 1.9 N/m with the mesh and the thickness.", "The moments are sizes, for each element's outermost atoms, however deep those lie. Each is within a sphere whose radius is about 0.4 of its atom's shortest bond, so a change in that bond at the face changes the value by that alone.", "The cut breaks 4.9 Cr–O (1.89 Å), 4.9 Ga–O (1.95 Å) and 4.9 Nb–O (1.98 Å) bonds per nm², for the two new faces together.", "The slab's atoms weren't shaken in DFT, so any distortion that orders the orbitals at the face may have been missed. In our tests with a U on six faces whose ions have a choice of orbitals, shaking lowered two surface energies, by 12 and 23%.", "The slab is bare and stoichiometric. A learned potential (PET-OMat) chose its cut and starting positions, from which r²SCAN relaxed it, with its middle held. A reconstruction may have been missed.", "The remaining notes are on the crystal's structure and ground state.", "r²SCAN can choose the wrong magnetic order, or give one to a crystal that really has none."], "caution": "Some of these results are doubtful; see the notes after them.", "values": {"surface_energy_J_per_m2": 0.91, "ionisation_energy_eV": 6.93, "electron_affinity_eV": 6.71, "ionisation_energy_hse06_eV": 8.31, "electron_affinity_hse06_eV": 6.52, "work_function_eV": 6.79, "gap_at_face_eV": 0.0, "tensile_surface_stress_averaged_over_directions_N_per_m": 0.8, "outer_atoms_move_out_from_slab_middle_A": {"O": 0.08}, "moment_within_spheres_of_topmost_atoms_μB": {"Cr": 0.84}, "their_moment_within_spheres_in_the_crystal_μB": {"Cr": 1.72}}, "structure": {"cell": {"a": 4.561, "c": 8.966}, "sites": [["Ga", "2a", 0, 0, 0], ["Cr", "2a", 0, 0, 0.3318], ["Nb", "2a", 0, 0, 0.6621], ["O", "4c", 0.1934, 0.1934, 0.1716], ["O", "4c", 0.1969, 0.1969, 0.4975], ["O", "4c", 0.2067, 0.2067, 0.8327]], "relaxed_in": "r²SCAN", "starting_structure": "a calculated one from the Alexandria database", "slab": {"atoms": 90, "thickness_A": 22.8, "surface_cell": {"a": 4.56, "b": 8.97, "gamma": 90.0}}}, "ground_state": {"method": "r²SCAN", "program": "dft", "energy_above_hull_meV_per_atom": 70, "magnetic_order": "ferromagnetic"}, "notes_on_the_results": {"notes": ["The slab has no gap. That may be because its faces have states of their own, but also because its d or f electrons have filled other orbitals than in the crystal, so all its values are doubtful.", "HSE06 was run on a mesh that is coarse for a slab with no gap, so its band edges are less sure.", "In r²SCAN+U (U = 1 eV on Cr) the crystal has a gap of 0.47 eV. Here it's relaxed and cut without the U, which our slabs keep only for closed shells, or for magnets with a clear gap. The slab's d or f electrons may still have settled in other orbitals than the crystal's, which isn't checked directly.", "The remaining notes are on the crystal's structure and ground state.", "Without a U, the gap in r²SCAN of a compound with moments on an open d shell can be several times too narrow."]}, "run_times": {"this_property": ["The learned potential PET-OMat, first guess at the structure, which DFT may not use (18 atoms): 11 s on 4 vCPUs (AMD EPYC).", "The learned potential PET-OMat, screening and relaxations of candidate slabs, 4 runs: from 70 s (at most 96 atoms, 1 face) to 4.5 min (at most 96 atoms, 10 faces) on 16 vCPUs, summing to 11 min.", "r²SCAN relaxation in a fixed cell, 9 runs (spin-polarised, cell with vacuum): from 62 s (54 atoms, 15 k-points, 7 steps) to 35 min (90 atoms, 40 k-points, 19 steps) on 16 vCPUs, summing to 87 min.", "r²SCAN single point, 14 runs (spin-polarised): from 40 s (72 atoms, 12 k-points, cell with vacuum) to 17 min (90 atoms, 84 k-points, cell with vacuum) on 16 vCPUs, summing to 63 min.", "r²SCAN single point, 2 runs (18 atoms, spin-polarised): 96 s (189 k-points) and 1.9 min (224 k-points) on 4 vCPUs (Intel Xeon).", "r²SCAN single point with band energies (108 atoms, 63 k-points, bands at 16 k-points, spin-polarised, cell with vacuum): 8.0 min on 16 vCPUs (AMD EPYC).", "r²SCAN single point with band energies, 2 runs (18 atoms, bands at 1 k-point, spin-polarised): 27 s (75 k-points) and 38 s (128 k-points) on 4 vCPUs (Intel Xeon).", "HSE06 single point with band energies (18 atoms, 75 k-points, bands at 1 k-point, spin-polarised): 31 s on 16 vCPUs (AMD EPYC).", "HSE06 single point, 3 runs (spin-polarised, cell with vacuum): from 5.8 min (54 atoms, 15 k-points) to 18 min (72 atoms, 12 k-points) on 16 vCPUs, summing to 32 min.", "Together these used 54 vCPU-hours.", "These runs were for 3 cuts of its faces together."]}}